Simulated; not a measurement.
{"film": "amorphous In–Ga oxide (In:Ga = 1:5)", "defect": "two H in an oxygen vacancy", "method": "Plane-wave PAW DFT in VASP 6.6.1, with the potentials In_d, Ga_d_GW, Zn, O and H, at 450 eV, in a periodic amorphous cell of about 72 metal atoms, made self-consistent at the one k-point (¼, ¼, ¼). Each run begins with a rough one in PBEsol, which in a charged cell gives a BRMIX warning, as it starts from neutral atoms. Every run is a single point at a structure that r²SCAN relaxed in our DFT code, in a cell that a learned potential had quenched. A defect's structure is a minimum from a search about one site. It needn't be the lowest there, nor its charge the stable one. The cell has one defect for about 100 O, and a uniform background cancels any charge. Its O are matched to the perfect film's by the least movement, which also names any vacant site, and a distance from the defect is from the nearest of that site and its H. r²SCAN and LAK are meta-GGAs, and HSE06 is a screened hybrid. A quadrupole coupling, as NMR sees it, is C_Q = eQV_zz/h, where V_zz is the largest principal value in size of the electric field gradient at the nucleus, with the atoms at rest and no spin. η is that tensor's asymmetry, from 0 to 1, and near 1 the sign of C_Q means little. Q is 2.85783 for ²H, −25.58 for ¹⁷O, 772 for ¹¹⁵In, 107 for ⁷¹Ga and 122 for ⁶⁷Zn, in mb (Pyykkö, Mol. Phys. 116, 1328, 2018), the last good to 8%. The cores are frozen, so their polarisation is left out. The atoms described are any H, any hydroxyl's O, the nearest metal to any H on metal and, where electrons are trapped, the nearby metal or pair of metals whose spheres gain most s electrons in r²SCAN. Beside an H, those must also match the metals that hold the electrons in our DFT code. If that leaves no O or no metal, the most changed one is added, which is that within 4 Å whose 1s level the defect moves most, up or down. In, Ga and Zn count as bonded to O within 2.65, 2.35 and 2.5 Å, and to H within 2.45, 2.2 and 2.25, and H to O within 1.3.", "film's_making": "The film is modelled by 8 cubic, periodic and stoichiometric cells of 180 atoms, with no surface and no hydrogen of their own. A learned potential cooled each from a melt, at 10 K/ps from 1,900 to 700 K, at no pressure. r²SCAN relaxed the cells to zero pressure, though a cube keeps a shear stress of about 1 GPa, and aged them: it put a vacancy (neutral, and +2) or a proton at each O, or a hydride beside each metal atom, relaxed, undid that and relaxed again, and kept any form that was over 0.04 eV lower with no O–O or metal–metal bond. A wider search can still find lower ones. A sputtered or ALD film isn't made so, and its structure may differ.", "known_errors": "Against PySCF's r²SCAN with all electrons in 11 small molecules, the gradients at In, Ga and Zn were on average 10 to 12% too small with the usual potentials, and 2 to 4% with semicore ones, which free the next s and p shells. With either they were about 4% too small at O, and 3% too large at H. In four cells of amorphous InGaZnO₄, semicore potentials raised In's by 10%, Ga's by 9% and Zn's by 4%. No value here is corrected for that. In five defects' cells with the usual potentials, a cutoff of 600 eV or four k-points moved an element's in r²SCAN by under 1% on average. No larger cell was tried, and no second code has repeated a film.", "lab_check": "Against seven measured couplings of Zn, Ga and O in crystalline oxides and hydroxides, r²SCAN's median miss was 20%, which misses our bar of 15%, LAK's 20% and HSE06's 18%. r²SCAN's were 20 to 26% too small at three Ga, 43% at the one Zn, and up to 17% too large at three O. With semicore potentials, which we tried afterwards, its median miss was 18%. We found none at In or H, or in a film.", "series": "Quadrupole couplings: pairs of H in oxygen vacancies in amorphous In–Ga oxide (In:Ga = 1:5)", "cell": {"name": "cell 3, site 95", "atoms_with_no_defect": "In12 Ga60 O108", "side_Å": 13.06, "film's_density_g/cm³": 5.5}, "charge": "+2", "hydrogen_is": "one H on metal and a hydroxyl", "metals_about_the_vacant_site_in_the_perfect_film": "Ga3", "atoms_within_4_Å_of_the_defect_or_described_below,_by_their_numbers_in_this_cell,_xyz_in_Å": "the vacant site: -3.44 -2.09 0.43; H 179: 0.00 0.00 0.00; H 180: 1.64 0.70 0.90; O 114: 1.94 -0.13 1.35; Ga 30: 0.46 -1.31 0.90; O 120: 0.99 2.22 0.74; Ga 39: -1.68 -0.19 -0.62; O 127: -4.50 -0.41 0.72; O 146: -4.98 -3.09 -0.44; Ga 55: -4.52 -1.52 2.15; O 86: -1.34 -1.91 0.11; Ga 31: -4.86 -1.23 -0.94; Ga 47: 1.71 2.46 2.43; Ga 23: 3.37 -0.91 0.40; O 79: -2.06 1.03 0.84; O 126: -3.24 -2.87 2.76; O 128: -3.30 -0.65 -1.69; O 147: -1.30 0.81 -2.15; Ga 22: -1.52 -3.56 -0.64; O 139: 0.91 -0.83 -2.36; O 99: -2.02 -4.45 0.89; O 145: 3.00 1.55 3.31; Ga 68: -1.49 -3.34 2.31; O 173: 1.81 -2.38 0.01; O 76: 2.29 2.16 -1.72; O 119: 4.72 0.46 0.72; Ga 20: -1.04 2.51 1.47; O 161: -0.01 2.28 3.06; O 124: -2.61 -3.85 -2.03; Ga 54: 1.03 3.33 -0.75; O 143: -6.20 -2.35 2.00; O 104: -0.13 -2.04 2.50; O 164: 3.64 -0.45 -1.37; Ga 49: -4.35 -4.23 -1.82; Ga 45: 4.63 1.31 2.38; Ga 58: 2.34 0.43 -2.45; Ga 61: -6.45 -3.67 0.69; Ga 41: 1.41 -2.60 -1.79; Ga 12: -3.87 1.41 0.58; O 115: -4.24 -0.82 3.80; In 5: -3.77 -5.63 1.41; O 110: 2.56 4.14 2.12; Ga 16: -0.18 -0.13 -3.75; O 167: -0.90 3.66 -0.08; O 153: 4.11 -2.23 1.47; O 111: 6.53 -1.01 -1.68; In 11: -1.76 2.94 -2.02", "about_this_form": ["The film doesn't go back once this defect is undone, so its changes include a lasting rearrangement."], "nuclei": [{"nucleus": "²H of atom 179", "is": "an H on metal", "neighbours_(and_how_many_O_each_metal_has)": "Ga at 1.65 Å (4 O), Ga at 1.80 Å (4 O); nearest O at 2.33 and 2.37 Å; H at 2.00 Å", "C_Q_MHz": {"r²SCAN": 0.055, "LAK": 0.057, "HSE06": 0.057}, "η": {"r²SCAN": 0.74, "LAK": 0.73, "HSE06": 0.73}}, {"nucleus": "²H of atom 180", "is": "a hydroxyl's H", "neighbours_(and_how_many_O_each_metal_has)": "nearest O at 0.993 and 1.66 Å; its O has Ga at 1.88 Å (5 O), Ga at 1.95 Å (4 O); H at 2.00 Å", "C_Q_MHz": {"r²SCAN": 0.201, "LAK": 0.199, "HSE06": 0.202}, "η": {"r²SCAN": 0.02, "LAK": 0.02, "HSE06": 0.01}}, {"nucleus": "¹⁷O of atom 114", "is": "a hydroxyl's O", "neighbours_(and_how_many_O_each_metal_has)": "Ga at 1.88 Å (5 O), Ga at 1.95 Å (4 O); H at 0.993 Å", "from_the_defect_Å": 0.99, "in_the_perfect_film": "Ga at 1.83 Å (4 O), Ga at 1.85 Å (4 O), Ga at 1.95 Å (5 O)", "moved_from_there_Å": 0.11, "in_the_perfect_film_in_r²SCAN": {"C_Q_MHz": 5.44, "η": 0.04}, "C_Q_MHz": {"r²SCAN": 4.88, "LAK": -4.88, "HSE06": 4.93}, "η": {"r²SCAN": 0.92, "LAK": 0.99, "HSE06": 0.91}}, {"nucleus": "⁷¹Ga of atom 30", "is": "the nearest metal to an H on metal", "neighbours": "O at 1.85, 1.93, 1.95 and 2.05 Å; H at 1.65 Å; nearest metal Ga at 2.85 Å", "from_the_defect_Å": 1.65, "in_the_perfect_film": "O at 1.82, 1.84, 1.85 and 1.87 Å; nearest metal Ga at 2.88 Å", "moved_from_there_Å": 0.37, "in_the_perfect_film_in_r²SCAN": {"C_Q_MHz": -15.4, "η": 0.97}, "C_Q_MHz": {"r²SCAN": -15.9, "LAK": -16.0, "HSE06": -16.2}, "η": {"r²SCAN": 0.79, "LAK": 0.79, "HSE06": 0.81}}], "other_atoms_within_4_Å": {"columns": "the atom (and its neighbours), its distance from the defect in Å, C_Q in MHz in the perfect film in r²SCAN, the same here in r²SCAN, LAK and HSE06, and η here in r²SCAN", "rows": ["O 120 (Ga3) 1.66 4.69 -3.65 -3.43 -3.82 0.79", "Ga 39 (4 O and 1 H, was 4 O) 1.80 10.8 -16.9 -17.1 -17.7 0.87", "O 127 (Ga3) 2.01 4.96 6.28 5.89 6.48 0.41", "O 146 (Ga3) 2.04 5.36 4.88 4.54 5.10 0.08", "Ga 55 (4 O) 2.11 -23.7 20.3 20.3 21.0 0.94", "O 86 (Ga3) 2.13 7.16 3.80 3.52 3.96 0.83", "Ga 31 (4 O, was 5 O) 2.16 -14.8 -22.0 -22.0 -23.0 0.63", "Ga 47 (4 O) 2.33 15.5 27.0 27.0 27.7 0.87", "Ga 23 (5 O) 2.41 -15.1 -16.1 -16.3 -16.8 0.66", "O 79 (Ga3) 2.45 5.37 5.54 5.18 5.73 0.56", "O 126 (Ga3, was InGa2) 2.46 5.66 5.29 4.93 5.47 0.43", "O 128 (Ga3) 2.57 6.60 5.28 4.97 5.42 0.50", "O 147 (InGa3, was InGa2) 2.64 -3.63 2.31 2.17 2.41 0.49", "Ga 22 (4 O, was 5 O) 2.64 12.1 23.4 23.3 24.2 0.56", "O 139 (Ga3) 2.66 5.68 5.83 5.63 5.91 0.14", "O 99 (InGa2) 2.80 5.34 6.01 5.67 6.18 0.34", "O 145 (Ga3) 2.88 5.76 6.72 6.38 6.84 0.15", "Ga 68 (4 O) 2.98 -23.7 -18.9 -18.8 -19.5 0.94", "O 173 (InGa3) 2.98 2.93 3.20 3.01 3.32 0.38", "O 76 (Ga3) 3.07 5.76 6.32 5.99 6.49 0.48", "O 119 (Ga3) 3.09 5.26 5.11 4.73 5.32 0.87", "Ga 20 (5 O) 3.09 15.0 10.3 10.3 10.5 0.69", "O 161 (InGa2) 3.14 5.16 5.58 5.09 5.86 0.28", "O 124 (Ga3) 3.14 4.84 4.93 4.54 5.16 0.48", "Ga 54 (5 O, was 4 O) 3.16 16.5 -21.5 -21.8 -22.3 0.29", "O 143 (Ga3) 3.19 6.20 6.46 6.04 6.68 0.11", "O 104 (Ga3) 3.23 4.99 4.80 4.40 5.05 0.27", "O 164 (Ga3) 3.24 4.62 5.16 4.84 5.31 0.12", "Ga 49 (4 O) 3.24 -16.6 -13.4 -13.4 -14.1 0.47", "Ga 45 (4 O) 3.38 -13.2 12.2 12.1 12.4 0.78", "Ga 58 (4 O) 3.41 13.9 -14.7 -14.8 -15.1 0.12", "Ga 61 (4 O) 3.41 -10.2 -23.3 -23.4 -24.5 0.59", "Ga 41 (4 O, was 5 O) 3.45 -19.9 -19.7 -19.7 -20.4 0.76", "Ga 12 (4 O) 3.53 17.6 20.1 20.1 20.7 0.97", "O 115 (Ga3) 3.69 6.38 6.08 5.71 6.26 0.48", "In 5 (4 O, was 5 O) 3.70 88 192 189 204 0.63", "O 110 (Ga3, was InGa2) 3.76 5.69 5.87 5.49 6.06 0.26", "Ga 16 (5 O, was 4 O) 3.76 17.9 15.9 16.2 16.6 0.83", "O 167 (InGa3, was InGa2) 3.77 5.54 -2.00 -1.93 2.09 0.98", "O 153 (InGa2) 3.87 5.39 5.83 5.43 6.09 0.47", "O 111 (InGa2) 3.90 6.58 6.30 5.91 6.55 0.29", "In 11 (6 O) 3.98 138 -163 -160 -173 0.90"]}, "run_times": ["r²SCAN ground state, with core levels and field gradients, in VASP, 2 runs (180 to 181 atoms): 642 to 722 s each on 16 vCPUs (AMD EPYC, Intel Xeon).", "LAK ground state, with core levels and field gradients, in VASP (181 atoms): 873 s on 16 vCPUs (AMD EPYC).", "HSE06 ground state, with core levels and field gradients, in VASP (181 atoms): 3,046 s on 16 vCPUs (AMD EPYC)."]}